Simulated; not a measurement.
{"material": "Ruddlesden–Popper Sr₂ZrO₄, stress-free", "wanted": "its permittivity, soft modes and gap, as a capacitor's dielectric", "series": ["Ruddlesden–Popper Sr₂MO₄, stress-free: M changes", "Ruddlesden–Popper A₂ZrO₄, stress-free: A changes", "Ruddlesden–Popper Srₙ₊₁ZrₙO₃ₙ₊₁, stress-free: n changes"], "method": "Plane-wave PAW DFT in VASP 6.6.1 (a patched build, r10), at 0 K and without spin, in a neutral periodic cell, Sr₈Zr₄O₁₆. It has a cutoff of 600 eV, mostly the GW potentials, a correction for Pulay stress, and 8 k-points, moved a quarter of a step off Γ. The learned potential PET-MAD searched for distortions from 34 shaken starts, and PBEsol relaxed its lowest 3 minima and went on from the lowest. Each functional relaxed the atoms and the lattice itself, and went on downhill wherever a vibration at Γ was unstable, alone or with a strain, whose stiffness was taken from the learned potential. So only distortions with this cell's period were tried. Force constants are by central differences: along all 81 directions in PBEsol, and along the soft and polar ones (14 in r²SCAN+rVV10 and 14 in the LDA) in the others, with PBEsol's between the rest. Optical permittivities and Born charges are by perturbation theory, which VASP doesn't have for meta-GGAs. So each permittivity that is labelled r²SCAN+rVV10 has that functional's structure and forces, but PBEsol's optical part and Born charges on that structure. For fields of 1 MV/cm, the atoms are relaxed at fixed strain under the field's forces on their zero-field Born charges, with the symmetry that the field leaves. Gaps are on a finer mesh through Γ. A hybrid's is for the r²SCAN+rVV10 structure, as PBEsol's gap there plus the hybrid's change from it on a coarse mesh. The dielectric-dependent hybrid is PBE0 with its share of exact exchange set to 1 over PBEsol's mean optical permittivity there.", "definitions": "Permittivities are relative and at fixed strain, for one domain with classical ions at 0 K, and have no part from moving walls, hopping defects or carriers. a, b and c are the conventional axes of the ideal Ruddlesden–Popper structure, as this cell deforms them. Where it shears them, values along a, b and c are along the three perpendicular directions that lie nearest to them. A mean is a third of the trace. A numerical range is for every force constant being 0.1 eV/Å² stiffer or softer, and a permittivity is given as over a value where a direction that carries a dipole is too flat to resolve. The permittivity between two fields is the change in electric displacement over the change in field, each applied to the relaxed cell. An axis's soft mode is the lowest transverse vibration that gives at least a tenth of the ions' permittivity along it, or else the one that gives most. Where several give about a tenth, a slight change in the forces can change which that is. A negative frequency is an imaginary one. A polar distortion is one that allows a polarisation which the ions on their ideal sites wouldn't, and may be only a dopant's off-centring. Shifts are from the nearest ideal sites, less the anions' mean shift. Their polarisation has no part from the electrons, and includes that of the atoms that move around a dopant or vacancy, which isn't ferroelectricity. Space groups hold within 0.012 Å, and coordinations are Hoppe's effective ones. A cell's framework is the bonds of the cations on Zr's sites, up to 1.3 times each one's mean length. The cell counts as its phase while it keeps most of the ideal framework's bonds, gains few others, and keeps roughly its shape, so it may be tilted, distorted, or rebuilt around a dopant.", "known_errors": ["Against measurements, where the first method is judged by marks that were set beforehand. In these checks alone, a cell with any polar distortion counts as having a 1/ε of 0, since none of the measured crystals is ferroelectric.", "1/ε of zirconates, hafnates, scandates and like perovskites at room temperature, in r²SCAN+rVV10, PBEsol and the LDA: 22 values are off by a mean 10%, 13% and 11%, or with signs −2.5%, −8% and −2.3% (mark 20%). That passes.", "1/ε between undoped oxides or their axes, in r²SCAN+rVV10, PBEsol and the LDA: 20 changes are off by 23%, 24% and 26% of their mean size (mark 50%); the sign is right in 20, 20 and 20 of 20 (mark 80%). That passes. Scored again afterwards, with each polar cell's own permittivity: 20 changes are off by 24%, 26% and 26% of their mean size; the sign is right in 20, 19 and 20 of 20.", "The permittivity in a field has no check against measurements for such oxides.", "Undoped oxides' soft modes at room temperature, in r²SCAN+rVV10, PBEsol and the LDA: 11 values are off by a mean 17%, 27% and 15%, or with signs −14%, −27% and −9% (mark 15%). That misses.", "Undoped oxides' lattice constants at room temperature, in r²SCAN+rVV10, PBEsol and the LDA: 12 values are off by a mean 0.2%, 0.3% and 1.2%, or with signs −0.2%, −0.3% and −1.2% (mark 0.5%). That passes.", "Undoped oxides' optical permittivity, which for the first method is PBEsol's on its structure, in r²SCAN+rVV10, PBEsol and the LDA: 7 values are off by a mean 15%, 16% and 15%, or with signs 15%, 16% and 15% (mark 10%). That misses.", "Undoped oxides' gaps, mostly optical ones, in HSE06, the dielectric-dependent hybrid, r²SCAN+rVV10, PBEsol and the LDA: 18 values are off by a mean 8%, 6%, 29%, 42% and 40%, or with signs −2.6%, 3.0%, −29%, −42% and −40% (mark 10%); 11 changes are off by 38%, 20%, 38%, 48% and 43% of their mean size (mark 50%); the sign is right in 10, 11, 10, 9 and 10 of 11 (mark 80%). That passes.", "A ferroelectric cell's permittivity is that of one frozen domain. So a dopant or strain that makes it more polar can lower it here, and yet raise it at room temperature, by bringing the Curie point nearer. No such permittivity has a check against measurements.", "A finer k-mesh moved a soft mode's force constant by up to 0.1 eV/Å² in rutile, anatase and SrTiO₃, which is about 3% of a permittivity of 100, and 30% of one of 1,000. Equivalent axes can differ by as much. Four cases were repeated whole on finer meshes, which moved their gaps by under 1%.", "In the first 63 repeats in Quantum ESPRESSO, with other potentials, PBEsol's 1/ε differed by a median 3%. Soft crystals differed more: KTaO₃'s permittivity was about 330 here and 2,500 there, and BaO's 109 and 75.", "The learned potential slightly favours polar forms. Of the first 135 cells that were searched again from another seed, two ended lower, by 1 and 4 meV per formula unit. "], "static_permittivity_along_a_b_c": {"r²SCAN+rVV10": [25.2, 25.2, 14.7], "PBEsol": [27.3, 27.3, 15.4], "LDA": [25.2, 25.2, 14.6]}, "mean_static_permittivity": {"r²SCAN+rVV10": 21.7, "PBEsol": 23.3, "LDA": 21.7}, "optical_permittivity_along_a_b_c": {"PBEsol on the r²SCAN+rVV10 structure": [4.22, 4.22, 4.18], "PBEsol": [4.22, 4.22, 4.17], "LDA": [4.23, 4.23, 4.18]}, "along b (the most polarisable axis in PBEsol)": {"static_permittivity's_numerical_range": {"r²SCAN+rVV10": [24.7, 25.8], "PBEsol": [26.6, 28.0], "LDA": [24.6, 25.8]}, "permittivity_between_fields_of_±1_MV_per_cm": {"r²SCAN+rVV10": 25.1, "PBEsol": 27.2, "LDA": 25.2}, "polarisation_gained_in_each_field_uC_per_cm2": {"r²SCAN+rVV10": [2.14, 2.14], "PBEsol": [2.32, 2.32], "LDA": [2.14, 2.14]}, "energy_stored_in_each_field_J_per_cm3": {"r²SCAN+rVV10": [1.06, 1.06], "PBEsol": [1.15, 1.15], "LDA": [1.07, 1.07]}}, "soft_mode_along_a_b_c_per_cm": {"r²SCAN+rVV10": [144, 144, 177], "PBEsol": [136, 136, 168], "LDA": [142, 142, 176]}, "its_share_of_the_ions'_permittivity": {"r²SCAN+rVV10": [0.22, 0.22, 0.29], "PBEsol": [0.25, 0.25, 0.33], "LDA": [0.24, 0.24, 0.32]}, "the_cell's_lowest_and_highest_optical_vibration_per_cm": {"PBEsol": [33, 782]}, "gap_eV": {"r²SCAN+rVV10": 3.9, "PBEsol": 3.31, "LDA": 3.29, "HSE06": 4.95, "dielectric-dependent hybrid": 5.59}, "dielectric-dependent_hybrid's_share_of_exact_exchange": 0.238, "space_group": {"r²SCAN+rVV10": "P4_2/ncm", "PBEsol": "P4_2/ncm", "LDA": "P4_2/ncm"}, "a_b_c_A": {"r²SCAN+rVV10": [4.14, 4.14, 12.509], "PBEsol": [4.139, 4.139, 12.416], "LDA": [4.106, 4.106, 12.28]}, "angles_deg": {"r²SCAN+rVV10": [90.0, 90.0, 90.0], "PBEsol": [90.0, 90.0, 90.0], "LDA": [90.0, 90.0, 90.0]}, "volume_per_formula_unit_A3": {"r²SCAN+rVV10": 107.2, "PBEsol": 106.38, "LDA": 103.51}, "mean_polar_shift_of_Zr_along_a_b_c_A": {"r²SCAN+rVV10": [0.0, 0.0, 0.0], "PBEsol": [0.0, 0.0, 0.0], "LDA": [0.0, 0.0, 0.0]}, "mean_angle_at_the_anions_that_join_octahedra_deg": {"r²SCAN+rVV10": 170.0, "PBEsol": 169.5, "LDA": 169.2}, "what_explains_them_in_r²SCAN+rVV10": {"by_element": {"Sr": {"mean_bond_A": 2.614, "shortest_bond_A": 2.4, "coordination": 6.3, "largest_shift_A": 0.14, "mean_PBEsol_born_charge_along_a_b_c_e": [2.35, 2.35, 2.63]}, "Zr": {"mean_bond_A": 2.09, "shortest_bond_A": 2.07, "coordination": 6.0, "largest_shift_A": 0.0, "mean_PBEsol_born_charge_along_a_b_c_e": [5.85, 5.85, 4.98]}, "O": {"largest_shift_A": 0.42, "mean_PBEsol_born_charge_along_a_b_c_e": [-2.64, -2.64, -2.56]}}, "framework's_bonds": {"ideal": 24, "lost": 0, "new": 0}, "valence_edge": {"over_the_mean_potential_at_the_oxygen_cores_eV": 121.44, "elements'_shares": {"O": 0.94, "Sr": 0.05}}, "conduction_edge": {"over_the_mean_potential_at_the_oxygen_cores_eV": 125.33, "elements'_shares": {"Zr": 0.83, "Sr": 0.14}}}, "r²SCAN+rVV10_structure": {"cell_A": [[4.14, 4.14, 0.0], [4.14, -4.14, 0.0], [0.0, 0.0, -12.509]], "fractional_positions": {"Sr": "0.9848 0.5152 0.1482; 0.0152 0.4848 0.8518; 0.5152 0.9848 0.1482; 0.4848 0.0152 0.8518; 0.9848 0.9848 0.6482; 0.0152 0.0152 0.3518; 0.5152 0.5152 0.6482; 0.4848 0.4848 0.3518", "Zr": "0.0000 0.5000 0.5000; 0.5000 0.0000 0.5000; 0.0000 0.0000 0.0000; 0.5000 0.5000 0.0000", "O": "0.9510 0.5490 0.6647; 0.0490 0.4510 0.3353; 0.2500 0.2500 0.5293; 0.9510 0.9510 0.1647; 0.0490 0.0490 0.8353; 0.5490 0.9510 0.6647; 0.4510 0.0490 0.3353; 0.2500 0.2500 0.0293; 0.2500 0.7500 0.5000; 0.2500 0.7500 0.0000; 0.7500 0.2500 0.5000; 0.7500 0.7500 0.4707; 0.5490 0.5490 0.1647; 0.4510 0.4510 0.8353; 0.7500 0.7500 0.9707; 0.7500 0.2500 0.0000"}}, "run_times": ["a search with the learned potential PET-MAD, 3 runs (16 to 28 atoms): 47 to 80 s each on 16 vCPUs (AMD EPYC, Intel Xeon).", "PBEsol relaxation in VASP, 8 runs (16 to 28 atoms): 110 to 441 s each on 16 vCPUs (AMD EPYC).", "PBEsol forces on displaced atoms in VASP, 5 runs (16 to 28 atoms): 356 to 882 s each on 16 vCPUs (AMD EPYC, Intel Xeon).", "r²SCAN+rVV10 relaxation in VASP, 3 runs (16 to 28 atoms): 877 to 946 s each on 16 vCPUs (AMD EPYC).", "PBEsol permittivity and Born charges by perturbation theory in VASP, 4 runs (16 to 28 atoms): 721 to 1,167 s each on 16 vCPUs (AMD EPYC, Intel Xeon).", "r²SCAN+rVV10 forces on displaced atoms in VASP, 5 runs (16 to 28 atoms): 724 to 1,210 s each on 16 vCPUs (AMD EPYC, Intel Xeon).", "r²SCAN+rVV10 relaxation under constant forces in VASP (28 atoms): 921 s on 16 vCPUs (AMD EPYC).", "r²SCAN+rVV10 levels on a fine mesh in VASP (28 atoms): 519 s on 16 vCPUs (AMD EPYC).", "PBEsol relaxation under constant forces in VASP (28 atoms): 249 s on 16 vCPUs (AMD EPYC).", "PBEsol levels on a fine mesh in VASP, 4 runs (16 to 28 atoms): 141 to 287 s each on 16 vCPUs (AMD EPYC, Intel Xeon).", "LDA relaxation in VASP, 3 runs (16 to 28 atoms): 265 to 429 s each on 16 vCPUs (AMD EPYC).", "LDA forces on displaced atoms in VASP, 4 runs (16 to 28 atoms): 158 to 730 s each on 16 vCPUs (AMD EPYC, Intel Xeon).", "LDA permittivity and Born charges by perturbation theory in VASP (28 atoms): 1,628 s on 16 vCPUs (Intel Xeon).", "LDA relaxation under constant forces in VASP (28 atoms): 196 s on 16 vCPUs (AMD EPYC).", "LDA levels on a fine mesh in VASP (28 atoms): 319 s on 16 vCPUs (AMD EPYC).", "HSE06 single point in VASP, 3 runs (16 to 28 atoms): 338 to 1,367 s each on 32 vCPUs (AMD EPYC).", "dielectric-dependent hybrid single point in VASP (28 atoms): 998 s on 32 vCPUs (Intel Xeon)."]}